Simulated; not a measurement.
{"formula": "Pu2HCl3", "space_group": "C2/m", "property": "Bader charges", "method": {"name": "r²SCAN+U (U = 1 eV on Pu), with Bader's analysis of the density", "program": "our DFT code", "known_error": "In our tests on over 100 crystals, our DFT code's and VASP's mean charges of an element differed by 0.01 e in the median, and by about 0.3 e at most, in perchlorates, where our DFT code's match a calculation with all the electrons."}, "notes": ["Sites are numbered by element in the order of the structure's list, and are given only where an element's atoms differ by 0.05 e or more.", "A Bader charge is not an oxidation state: in a salt it's usually smaller, and in an alloy it also counts how the atoms share the space.", "Our own script averages the atoms' charges, and gives any maximum of the density on a bond between two like atoms of a non-metal or metalloid to those atoms.", "Electrons between the atoms, as in an electride, count as an atom's unless the density has a maximum there.", "The values leave out spin–orbit coupling.", "The remaining notes are on the crystal's structure and ground state.", "The ground state's moments on plutonium are the spins alone, without the orbital moments that spin–orbit coupling brings. The real moments on plutonium, and their order, may be quite different, and in many such metals they vanish.", "r²SCAN+U can choose the wrong magnetic order, or give one to a crystal that really has none."], "caution": "The crystal's structure or ground state is in some doubt; see the notes after the results.", "structure": {"cell": {"a": 15.267, "b": 4.138, "c": 10.379, "beta": 114.87}, "sites": [["Pu", "4i", 0.093, 0, 0.4502], ["Pu", "4i", 0.3618, 0, 0.1936], ["H", "4i", 0.0799, 0, 0.6718], ["Cl", "4i", 0.1554, 0, 0.0061], ["Cl", "4i", 0.2722, 0, 0.3833], ["Cl", "4i", 0.4434, 0, 0.7579]], "relaxed_in": "r²SCAN+U (U = 1 eV on Pu)", "starting_structure": "a calculated one from the Alexandria database"}, "values": {"mean_charges_e": {"Pu": 1.5, "H": -0.72, "Cl": -0.76}, "charges_of_unlike_sites_e": {"Pu1": 1.38, "Pu2": 1.62}, "mean_basin_volumes_Å3": {"Pu": 23.9, "H": 9.6, "Cl": 30.1}}, "ground_state": {"method": "r²SCAN+U", "program": "our DFT code", "energy_above_hull_meV_per_atom": 0, "magnetic_order": "antiferromagnetic", "kind_of_order_is_decided_in_this_method": false}, "notes_on_the_results": {"notes": ["The remaining notes are on the crystal's structure and ground state.", "The lowest calculated mixture of competing phases rests on the fitted energy of Pu, with which that metal's compounds can be off by 1 eV for each of its atoms. Alloys and other metal-rich compounds of Pu are left out in r²SCAN+U, and one of them might lower the mixture.", "The magnetic order is undecided, since the lowest states are too close to rank with confidence.", "The gap depends on the order: in r²SCAN+U and on the same k-points, another state, with a net moment of 6.0 μB per formula unit, has a gap of 0.28 eV.", "An order of the f orbitals strains the crystal by up to 0.7% and shifts atoms by up to 0.03 Å, which is averaged out in the structure that is given.", "The crystal comes out as a metal with its U, which suits insulators: a U favours moments, and an order of charges or orbitals that would open a gap can be missed."]}, "run_times": {"this_property": ["Our DFT code, r²SCAN+U single point with Bader charges (24 atoms, 144 k-points, spin-polarised): 14 min on 16 vCPUs (Intel Xeon)."]}}